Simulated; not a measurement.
{"title": "Diffusion of W through Ru₂Al₃, by Al vacancies", "series": ["Guests in Ru₂Al₃, on the Al site", "W in intermetallic compounds, on a host atom's site"], "method": "Plane-wave PAW DFT in our DFT code, in a neutral periodic cell of the ideal crystal, of fixed size, at 0 K, with no zero-point energy or spin–orbit coupling. The learned potential PET-MAD-S 1.6 proposed starting structures, and gives none of the values. r²SCAN relaxed them with quicker settings: a 2×2×2 k-mesh, a smearing of 0.2 eV, coarser grids, larger cores for a host's late metals, and plane waves that fade out around 390 eV. r²SCAN's energies are single points at those structures, on a 5×5×5 mesh (interpolated from a coarser one) with that cutoff at 450 eV and a search for lower electronic and magnetic states, and are extrapolated from a smearing of 0.1 eV to none. PBEsol, RPBE and optB86b-vdW gave single points on the coarse mesh, with spin only where r²SCAN has moments and with those structures stretched to each one's own lattice, and take r²SCAN's correction for the mesh.", "search": "The potential found 23 forms and tried 73 paths between them. r²SCAN then made 24 relaxations, screened the saddles that could matter by single points, and made 3 climbing-image elastic bands, from bent starts. No saddle's vibrations were calculated. The search allows one vacancy, within 5.0 Å of the guest, and at most one host atom on a wrong site, so it leaves out clusters of vacancies. This is diffusion through the perfect lattice, while in a real film grain boundaries are often much faster.", "definitions": "The migration barrier is the highest saddle of the lowest path found on which the guest can travel without end, over the defect's lowest form. The pair has to travel as a whole, so the vacancy must also get round the guest, or leave it and come back. A binding energy is positive where the two attract. The activation energies are the highest saddle over the lone guest on its site, with and without the cost of making the vacancy, and hold at low temperature while few guests are paired. But where a vacancy costs less than the binding energy, most guests on these sites are paired in equilibrium, so the one with equilibrium vacancies counts from the pair, and equals the migration barrier. Clusters aren't allowed for. A guest that prefers another sort of site has to pay that difference too. A removed host atom goes to a reservoir at either of two limits. Each is where the host meets that pure element (hexagonal close-packed Ru; face-centred cubic Al) or, if that comes first, where the other element's vacancies cost nothing. Each method has its own limits, which are named as in r²SCAN. These are outer bounds, which ignore antisites, the host's other compounds and any that the guest would form. A relaxation volume is by how much the defect would swell the crystal at a fixed shape (which the bulk modulus also assumes), and directions are on the conventional cell's three axes.", "known_errors": "Against measurements, the main method's activation energies with equilibrium vacancies, taken at a pure element's chemical potential or midway between the two and not at these records' narrower limits, were 51% off on average (2.25 eV, and at worst 101% too high, for Mo in MoSi₂) for 10 cases in TiC, ZrC, NbC, NiAl, MoSi₂, TiSi₂, CoSi₂ and TiN, and 9 were too high. That misses our mark for the values. The other functionals erred alike. The cell's size and the search's limits explain a part. The rest, which wasn't tested, is probably that real samples are off stoichiometry, and diffuse by clusters of defects or along boundaries. So diffusion in a real film may be many decades faster. The barrier wasn't checked apart from the other terms. In tests, a final mesh 1.6 times as dense moved 9 barriers by 0.01 eV on average (0.4% of their size, and 0.03 eV at most), and 21 vacancies' formation energies by 0.03 eV on average (1.4% of their size, and 0.13 eV at most). Cells of twice the size moved 14 barriers by 0.09 eV on average (3.0% of their size, and 0.39 eV at most), and 12 vacancies' formation energies by 0.07 eV on average (2.3% of their size, and 0.29 eV at most). VASP in our DFT code's place moved 7 barriers by 0.01 eV on average (0.3% of their size, and 0.02 eV at most), and 4 vacancies' formation energies by 0.01 eV on average (0.3% of their size, and 0.02 eV at most). The search can miss a lower path or form. Of 53 routes that a test searched again, twice as hard and with other potentials, 4 ended with a saddle or a resting form over 0.1 eV lower, and 2 with one that much higher, by up to 23% of the barrier. Binding energies are less sure in proportion. The denser mesh moved 7 of them by 0.03 eV on average (9% of their size, and 0.06 eV at most), and the larger cells moved 10 by 0.04 eV (10%, and 0.14 eV at most).", "host": {"name": "Ru₂Al₃", "structure": "Os₂Al₃ type", "space_group": "I4/mmm (139)", "r²SCAN lattice constants, Å": [3.077, 3.077, 14.287], "r²SCAN bulk modulus, GPa": 194, "supercell": "125 sites, at least 13.01 Å from their images", "formation energy, eV per atom": {"r²SCAN": -0.77, "PBEsol": -0.67, "RPBE": -0.67, "optB86b-vdW": -0.67}, "r²SCAN mean Bader charges, e": {"Ru": -2.96, "Al": 1.98}, "r²SCAN chemical potentials, in eV from the pure elements'": {"Ru-rich": {"Ru": 0.0, "Al": -1.28}, "Al-rich": {"Ru": -1.91, "Al": 0.0}}}, "values": {"migration barrier, eV": {"r²SCAN": 1.73, "PBEsol": 1.56, "RPBE": 1.46, "optB86b-vdW": 1.51}, "vacancy's formation energy, eV": {"against pure Al": {"r²SCAN": 3.28, "PBEsol": 3.15, "RPBE": 2.89, "optB86b-vdW": 2.98}, "Ru-rich": {"r²SCAN": 2.0, "PBEsol": 2.03, "RPBE": 1.77, "optB86b-vdW": 1.87}, "Al-rich": {"r²SCAN": 3.28, "PBEsol": 3.15, "RPBE": 2.89, "optB86b-vdW": 2.98}}, "activation energy with equilibrium vacancies, eV": {"Ru-rich": {"r²SCAN": 3.5, "PBEsol": 3.36, "RPBE": 3.02, "optB86b-vdW": 3.14}, "Al-rich": {"r²SCAN": 4.77, "PBEsol": 4.48, "RPBE": 4.15, "optB86b-vdW": 4.25}}, "binding energy of the lowest pair, eV": {"r²SCAN": 0.23, "PBEsol": 0.23, "RPBE": 0.21, "optB86b-vdW": 0.23}, "activation energy at a fixed concentration of vacancies, eV": {"r²SCAN": 1.49, "PBEsol": 1.33, "RPBE": 1.25, "optB86b-vdW": 1.27}, "the path's highest hop that moves the guest": {"in which": "the guest moves 2.34 Å", "its top over the lowest pair, eV": {"r²SCAN": 1.73, "PBEsol": 1.56, "RPBE": 1.46, "optB86b-vdW": 1.51}}, "directions": "That barrier is for travel within the (0 0 1) plane or any equivalent. A vacancy that goes further than 5.0 Å from the guest wasn't tried, and might open more directions at that barrier.", "migration barrier in all three dimensions (an upper bound), eV": {"r²SCAN": 4.1, "PBEsol": 3.81, "RPBE": 3.57, "optB86b-vdW": 3.71}, "agreement": "r²SCAN, PBEsol, RPBE and optB86b-vdW put the migration barrier from 1.46 to 1.73 eV, a spread of 16% of r²SCAN's value."}, "rates": {"about": "Each is log₁₀ of a rate in s⁻¹, as ν exp(−E/kT) with that functional's energy. ν is 2.5 THz, the frequency in a sine-shaped well of the limiting hop's r²SCAN height, length and mass. That leaves out the entropy and the number of equivalent hops, which can add two or more decades, and an error of 0.1 eV is 0.75 decades at 400 °C.", "one pair's passages over the highest saddle": {"100 °C": {"r²SCAN": -10.9, "PBEsol": -8.7, "RPBE": -7.4, "optB86b-vdW": -8.0}, "400 °C": {"r²SCAN": -0.5, "PBEsol": 0.7, "RPBE": 1.4, "optB86b-vdW": 1.1}, "800 °C": {"r²SCAN": 4.3, "PBEsol": 5.1, "RPBE": 5.5, "optB86b-vdW": 5.3}}}, "the lowest form, in r²SCAN": {"form": "The guest is on a site of Al, 0.1 Å from its centre. Empty site: Al (2.7 Å from the guest).", "guest's nearest atoms' distances, Å": {"Ru": [2.57, 2.57, 2.57, 2.57, 2.71, 2.71, 2.71, 2.71], "Al": [2.91, 3.08, 3.08, 3.08, 3.08]}, "guest's Bader charge, e": 0.81, "guest's Bader volume, Å³": 14.4, "guest's moment, μB": 0.0, "relaxation volume, Å³": -3.7, "atoms around the guest (x y z from it, Å)": "Ru -1.52 1.52 1.40; Ru 1.52 1.52 1.40; Ru -1.52 -1.52 1.40; Ru 1.52 -1.52 1.40; Ru 1.54 -1.54 -1.62; Ru -1.54 -1.54 -1.62; Ru 1.54 1.54 -1.62; Ru -1.54 1.54 -1.62; Al 0.00 0.00 -2.91; Al 0.00 3.08 -0.10; Al 0.00 -3.08 -0.10; Al 3.08 0.00 -0.10; Al -3.08 0.00 -0.10"}, "the highest saddle, in r²SCAN": {"on a hop in which": "the guest moves 2.34 Å", "guest's nearest atoms' distances, Å": {"Ru": [2.44, 2.44, 3.05, 3.05, 3.05, 3.05], "Al": [2.64, 2.64, 2.64, 2.64]}, "guest's Bader charge, e": -0.25, "guest's Bader volume, Å³": 19.9, "guest's moment, μB": 0.0, "relaxation volume, Å³": -5.4, "atoms around the guest (x y z from it, Å)": "Ru 0.79 -0.79 -2.16; Ru -0.79 0.79 2.17; Al -0.76 -2.40 -0.78; Al -2.40 -0.76 0.78; Al 2.40 0.77 -0.78; Al 0.77 2.40 0.78; Ru -0.74 -2.21 1.95; Ru -2.22 -0.74 -1.95; Ru 2.22 0.75 1.96; Ru 0.75 2.22 -1.96; Al -2.23 2.24 0.73; Al 2.24 -2.23 -0.73"}, "path": {"about": "Energies here are r²SCAN's with the quicker settings, over form A, which is the lowest with the final ones. These hops can be repeated without end, and each round advances the guest by 1.54 Å along [1 0 0] on average.", "forms": {"A": {"energy, eV": 0.0, "form": "The guest is on a site of Al, 0.1 Å from its centre. Empty site: Al (2.7 Å from the guest)."}, "B": {"energy, eV": 0.5, "form": "The guest is on a site of Al, 0.18 Å from its centre. Empty site: Al (2.5 Å from the guest)."}, "C": {"energy, eV": 0.52, "form": "The guest is on a site of Al, 0.04 Å from its centre. Empty site: Al (3.0 Å from the guest)."}}, "hops": [{"from": "B", "to": "C", "in which": "an atom of Al moves 2.43 Å", "top, eV": 1.45}, {"from": "C", "to": "B", "in which": "an atom of Al moves 2.43 Å", "top, eV": 1.45}, {"from": "B", "to": "B", "in which": "the guest moves 2.34 Å", "top, eV": 1.83}]}, "run_times": ["r²SCAN relaxation of the perfect supercell, in our DFT code (125 atoms): 48 s on 16 vCPUs (AMD EPYC).", "r²SCAN single points at the full cutoff, on the fine mesh with a search for lower electronic states, and on the coarse mesh, in our DFT code, 6 runs (124 to 125 atoms): 29 to 33 s each on one H100.", "single points in PBEsol, RPBE, optB86b-vdW, in our DFT code, 4 runs (124 to 125 atoms): 11 to 18 s each on one H100.", "relaxations of a reference crystal or molecule in each functional, in our DFT code, 8 runs (1 to 5 atoms): 5 to 53 s each on 8 vCPUs (AMD EPYC).", "a search for forms and paths with the learned potential PET-MAD-S 1.6, which only proposes structures (124 atoms): 780 s on 8 vCPUs (Intel Xeon).", "a stretch of the search for the lowest path, which is many r²SCAN relaxations and elastic bands, in our DFT code (124 atoms): 105 s on one H100.", "a search for single sites' forms with the learned potential PET-MAD-S 1.6, which only proposes structures, 2 runs (124 to 125 atoms): 255 to 643 s each on 4 vCPUs (AMD EPYC).", "r²SCAN relaxations of one site, in our DFT code, 2 runs (124 to 125 atoms): 241 to 258 s each on 8 vCPUs (AMD EPYC, AMD EPYC 9755)."]}